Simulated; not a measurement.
{"formula": "LiTaFeGe", "space_group": "F-43m", "property": "spin–orbit splittings at the band edges", "method": {"name": "r²SCAN with spin–orbit coupling", "program": "dft", "known_error": "In our tests on 11 semiconductors with no atom heavier than tellurium, r²SCAN's split-off energies were typically 5% under the measured ones (in Carrier and Wei, arXiv:cond-mat/0403409), while its gaps are usually too narrow, and its spin splittings have had only one test against measurement (Sakano et al., arXiv:1205.3005)."}, "notes": ["The bands, and so the gap, were made self-consistent with spin–orbit coupling, with no atom moved.", "Coordinates of k are in the reciprocal axes of the conventional cell.", "The remaining notes are on the crystal's structure and ground state.", "r²SCAN puts the magnetic metals Cr, Fe and Co too low in energy beside many of their compounds, so one that has been made can seem unstable, most of all where that element is among its competing phases.", "In an intermetallic compound, boride, carbide or silicide of a transition metal, the gap in r²SCAN can be too wide as well as too narrow."], "structure": {"cell": {"a": 5.856}, "sites": [["Li", "4a", 0, 0, 0], ["Ta", "4c", 0.25, 0.25, 0.25], ["Fe", "4b", 0.5, 0.5, 0.5], ["Ge", "4d", 0.75, 0.75, 0.75]], "relaxed_in": "r²SCAN", "starting_structure": "a calculated one from the Open Quantum Materials Database"}, "values": {"r²SCAN_gap_without_the_coupling_eV": 1.21, "r²SCAN_gap_with_the_coupling_eV": 1.17, "valence_top_at": "near k = (0.49, 0.49, 0.49)", "conduction_bottom_at": "X", "valence_spin_splitting_meV": 4, "valence_spin_splitting_coefficient_α_eV_Å": 0.14, "conduction_spin_splitting_meV": 0, "conduction_spin_splitting_coefficient_α_eV_Å": 0.14}, "ground_state": {"method": "r²SCAN", "program": "dft", "energy_above_hull_meV_per_atom": 138, "magnetic_order": "none"}, "notes_on_the_results": {"notes": ["Without the coupling, neither edge is a threefold level that lies clear of the other bands, so no split-off energy is given.", "Spins at the valence edge: the band's two branches lie 3.6 meV apart. The edge lies 0.013 Å⁻¹ from L, where time reversal makes them meet, and under 1 meV higher than the band there. Near L they part by 2αk, with a linear coefficient α of 0.14 eV Å along [1 1 1] and next to nothing across it. The two branches carry next to no spin.", "Spins at the conduction edge: the band's two branches lie within 1 meV of each other. Near X they part by 2αk, with a linear coefficient α of 0.14 eV Å across [1 0 0] and next to nothing along it. The spins turn the opposite way to k as k goes round the point, in Dresselhaus's pattern. Their component along any one axis makes up at most 50% of their squared length, with each direction of k weighted by its splitting squared. The points that are equivalent to it, or nearly, have other axes, and over them all the share is 33%. Rashba's pattern makes up 0% of the spins' squared length, with the same weights."]}, "run_times": {"this_property": ["r²SCAN+SOC single point with band energies (4 atoms, 6×6×6 k-mesh, with a search for the band edges over many further k-points): 12 s on 4 vCPUs (Intel Xeon)."]}}